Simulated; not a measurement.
{"guest": "As", "face": "tetragonal WSi₂(112)", "about": "As in place of W, from the face inwards. That bears on whether it gathers at the face of a growing film of WSi2, or is buried in it. The face was cut from the crystal with a = 3.23, c = 7.86 Å, with Si outermost. Its outer atoms shift off their symmetric places, in patterns that lie within 0.02 eV a cell of one another.", "method": "Plane-wave PAW DFT in VASP 6.6.1, with its usual datasets at 450 eV. rev-vdW-DF2 made the structures, from the proposals of the learned potential PET-MAD. RPBE, BEEF-vdW and r²SCAN+rVV10 are single points on those, with all lengths scaled to each one's own lattice. The face is an ideal one, in a small cell with no other defect, and energies are electronic unless they say otherwise. The slab is W20Si48, 10.4 Å thick with its lowest 20 atoms held, in a cell of 0.83 nm² by 24 Å. Its k-mesh is 3×2 shifted for structures and 4×4 shifted for energies, which are extrapolated from a Gaussian smearing of 0.2 eV, and have a dipole correction. The slab's runs have no spin, and each state was tested for a magnet from one start in rev-vdW-DF2. Against rev-vdW-DF2's, lengths are +0.5% in RPBE, +0.0% in BEEF-vdW, -0.6% in r²SCAN+rVV10. The guest is counted from AsH3 less 3/2 H2, in the gas, and the atom that it replaces from solid W, which needn't be in equilibrium with this compound.", "search": "One W atom was replaced in each of 3 of its planes. At each site, PET-MAD relaxed 32 starts up to 1.5 Å off the site, and DFT the lowest one or two that stayed within 2.4 Å of it and left the other atoms on theirs. Any structure in which whole planes of the film had slid was set aside, even if lower, since these values are for the unfaulted film. The guest may be lower between the atoms, on top of the face, or where a neighbour has filled the site, none of which is sought here, and nor is any barrier.", "known_errors": ["Our check against measurements, mostly quoted ones, had only lone atoms in pure metals, with no halogen and only two on a lattice site. It added the interstitials' zero-point energies. For the deepest H's energy against the enthalpy of solution in the bulk, in 14 cases (H), rev-vdW-DF2 was off by a mean 0.11 eV (24% of their mean size), and by 21% in the changes between them, which met our mark. The first figure is 42% in RPBE, 52% in BEEF-vdW and 23% in r²SCAN+rVV10. For the face's state against the deepest, beside the enthalpy of segregation, in 15 cases (C, S, Si and H), rev-vdW-DF2 was off by a mean 0.29 eV (23% of their mean size), and by 56% in the changes between them, which missed our mark. The first figure is 25% in RPBE, 25% in BEEF-vdW and 30% in r²SCAN+rVV10. Those on a lattice site were off by 0.70 eV (50%) and 0.75 eV (79%), against measurements that we had marked beforehand as weak.", "In random samples, the differences between a case's states and tops moved by a mean 0.01 eV (1% of their mean size) and at most 0.10 eV, in 174 cases, with two more k-points each way in rev-vdW-DF2. Lone atoms' formation energies then moved by a mean 0.01 eV (1% of their mean size) and at most 0.14 eV, in 171 cases. The Bader charges' grid wasn't tested.", "Our DFT code, a second code with its own datasets, differed on the energies between states and tops by a mean 0.02 eV (1% of their mean size) and at most 0.14 eV, in 122 cases, and in r²SCAN+rVV10 by a mean 0.02 eV (1% of their mean size) and at most 0.15 eV, in 122 cases. It didn't repeat the formation energies.", "On lattice sites, a larger slab moved those differences in rev-vdW-DF2 by a mean 0.11 eV (13% of their mean size) and at most 0.53 eV, in 18 cases, and the formation energies by a mean 0.09 eV (5% of their mean size) and at most 0.59 eV, in 20 cases.", "Between the atoms, a larger slab moved those differences in rev-vdW-DF2 by a mean 0.08 eV (4% of their mean size) and at most 0.37 eV, in 9 cases, and the formation energies by a mean 0.05 eV (4% of their mean size) and at most 0.20 eV, in 9 cases.", "With three times the starts, on the same potential, 1 of 119 states and 1 of 15 tops were new or over 0.05 eV lower."], "sites": [{"site_under_the_outermost_atoms_Å": 1.2, "outcome": "No minimum was found with the guest on that site. DFT's starts ended 2 with the guest over 2.4 Å from the site and 1 with one of the film's atoms moved by over 1.5 Å."}, {"site_under_the_outermost_atoms_Å": 3.1, "the_guest_lies": "beside or over the vacancy, rather than in it", "formation_energy_eV": {"rev-vdW-DF2": 2.61, "RPBE": 3.2, "BEEF-vdW": 3.0, "r²SCAN+rVV10": 3.41, "range": "0.80 eV, 26% of their mean size", "signs": "agree"}, "energy_over_that_at_5.1_Å_eV": {"rev-vdW-DF2": -0.74, "RPBE": -0.69, "BEEF-vdW": -0.7, "r²SCAN+rVV10": -0.91, "range": "0.22 eV, 29% of their mean size", "signs": "agree"}, "in_rev-vdW-DF2": {"move_off_the_site_Å": 0.88, "height_over_the_clean_face's_outermost_atoms_Å": -2.26, "nearest_neighbours_Å": {"Si": [2.59, 2.59, 2.61, 2.73, 2.77, 2.93, 2.95, 3.09, 3.11], "W": [2.68, 2.73]}, "bader_charge_e": -0.37, "largest_move_of_a_film_atom_Å": 0.88, "it_and_its_neighbours_Å": "As 0.00 0.00 -2.26; Si -0.05 0.25 0.31; Si -0.04 -2.46 -1.44; Si 0.02 2.43 -1.33; W -2.25 1.04 -1.24; W 2.28 1.06 -1.21; Si -2.42 -1.24 -2.53; Si 2.46 -1.24 -2.56; Si -2.26 1.06 -3.79; Si 2.29 1.06 -3.79; Si 1.78 -1.28 -0.09; Si 0.02 2.24 -4.42"}}, {"site_under_the_outermost_atoms_Å": 5.1, "the_guest_lies": "in the site", "formation_energy_eV": {"rev-vdW-DF2": 3.35, "RPBE": 3.89, "BEEF-vdW": 3.7, "r²SCAN+rVV10": 4.33, "range": "0.98 eV, 26% of their mean size", "signs": "agree"}, "in_rev-vdW-DF2": {"move_off_the_site_Å": 0.36, "height_over_the_clean_face's_outermost_atoms_Å": -4.78, "nearest_neighbours_Å": {"Si": [2.55, 2.58, 2.72, 2.73, 2.74, 2.74, 2.75, 2.77, 2.95, 2.97], "W": [2.93, 2.94]}, "bader_charge_e": -0.25, "largest_move_of_a_film_atom_Å": 0.31, "it_and_its_neighbours_Å": "As 0.00 0.00 -4.78; Si 0.01 2.26 -3.61; Si 0.01 -0.16 -2.21; Si 0.01 -2.48 -3.65; Si -2.36 -1.30 -4.39; Si 2.38 -1.30 -4.40; Si -2.36 0.98 -5.78; Si 2.37 0.98 -5.78; Si 0.01 2.19 -6.49; W -2.23 0.96 -3.15; W 2.24 0.96 -3.15; Si 0.01 -0.15 -7.73; Si 0.01 -2.43 -6.50"}}], "doubts": ["Some of these results are doubtful; see the notes after them."], "notes_on_the_results": {"doubts": ["The state at 3.1 Å isn't the lowest that was found. A structure with one of the film's atoms moved by over 1.5 Å lies 0.58 eV lower, in rev-vdW-DF2 on the structures' mesh, and such structures weren't sought for themselves."]}, "run_times": ["rev-vdW-DF2 single points on a crystal at several volumes in VASP, 2 runs (1 to 3 atoms): 327 to 403 s each on 16 vCPUs (AMD EPYC, Intel Xeon).", "RPBE single points on a crystal at several volumes in VASP, 2 runs (1 to 3 atoms): 21 to 76 s each on 16 vCPUs (AMD EPYC, Intel Xeon).", "BEEF-vdW single points on a crystal at several volumes in VASP, 2 runs (1 to 3 atoms): 228 to 552 s each on 16 vCPUs (AMD EPYC, Intel Xeon).", "r²SCAN+rVV10 single points on a crystal at several volumes in VASP, 2 runs (1 to 3 atoms): 94 to 250 s each on 16 vCPUs (AMD EPYC).", "a search with the learned potential PET-MAD, 4 runs (68 atoms): 64 to 108 s each on 16 vCPUs (AMD EPYC, Intel Xeon).", "rev-vdW-DF2 relaxation of a slab in VASP, with the learned potential PET-MAD choosing the steps, 10 runs (68 atoms): 461 to 4,393 s each on 16 vCPUs (AMD EPYC, Intel Xeon).", "rev-vdW-DF2 single point on a slab in VASP, with Bader's charges by critic2, 3 runs (68 atoms): 342 to 570 s each on 16 vCPUs (AMD EPYC, Intel Xeon).", "RPBE, BEEF-vdW and r²SCAN+rVV10 single points on a slab in VASP, 3 runs (68 atoms): 2,380 to 3,207 s each on 16 vCPUs (AMD EPYC, Intel Xeon).", "rev-vdW-DF2 test for spin in VASP, 3 runs (68 atoms): 855 to 4,899 s each on 16 vCPUs (AMD EPYC).", "rev-vdW-DF2 relaxation of a molecule, and its single points in four functionals, in VASP, 2 runs (2 to 4 atoms): 132 to 254 s each on 16 vCPUs (AMD EPYC)."]}